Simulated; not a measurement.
{"material": "amorphous SiO₂/largely crystalline HfO₂ with an oxide layer of 75% Nb and 25% Ac", "family": "dipole layers between amorphous silica and largely crystalline hafnia", "design": {"dopant": "Ac", "codopant": "Nb", "share": 75}, "added_cations_1e14_per_cm2": {"Ac": 1.81, "Nb": 5.44}, "method": "Learned potentials made this structure. NEP89 quenched the two films, and PET-MAD relaxed them, and then, with every mass set to 25 u, melted the middle of the stack at 5000 K, held it at 3200 K for 4.5 ps, cooled it to 1400 K in 9 ps and then to 100 K, and relaxed it. r²SCAN at 500 eV (PAW, Γ point, dipole correction) then relaxed it for up to 12 steps, towards 0.12 eV/Å. Atoms tagged 0 stayed where the potentials put them, and those tagged 2 moved as one body. The undoped stacks' and crystalline oxides' values were calculated beforehand in the DFT code, with the same PAW files. A threshold shift is the vacuum step of a blank, which is the same stack with a layer of HfO₂, less this stack's.", "check_against_measurements": "This method missed its check: for six elements, differences between mean shifts were 0.32 V off, where 0.25 was allowed and predicting no change gives 0.44. That supports a large change's direction, and not its size. The other quantities are unchecked. No measured shift was compared for Ac. No measured shift was compared for Nb.", "limits": "There is no silicon channel, gate metal or fixed charge, and the layer was put at the interface by hand. The potentials have no explicit long-range electrostatics. PET-MAD's energies favour large dipoles more than r²SCAN's do, so it probably exaggerates differences between layers. The slab's free faces can set its gap. The melt's height is fixed by an assumed volume for each oxide, which the added thickness mostly repeats.", "note": "This is one small glass. Its step scatters from glass to glass by 0.6 to 1.2 V, depending on the layer, so only the mean of many is a prediction. A state's shares are as the DFT code divides it among the atoms, and another division would give other shares.", "zero_of_the_shifts": "The blank only adds HfO₂ to HfO₂, which should shift nothing, yet its vacuum step lies 0.26 ± 0.05 V from that of the stack with no layer, for an unknown cause. So the zero of these shifts is unsure by about that much, and those from the blank were mostly more negative than the measured ones. This layer's mean shift is negative from the blank and positive from the stack with no layer, so the calculation doesn't show which way it moves a threshold.", "threshold_shift_of_all_cells_V": {"mean": -0.181, "standard_error": 0.074, "cells": 128, "mean_from_the_stack_with_no_layer": 0.084}, "r2SCAN": {"vacuum_step_hafnia_less_silica_eV": -1.167, "slab_gap_eV": 3.059, "highest_filled_state_shares": {"O": 0.94, "Si": 0.0, "Hf": 0.05, "Ac": 0.0, "Nb": 0.01}, "lowest_empty_state_shares": {"O": 0.35, "Si": 0.01, "Hf": 0.03, "Ac": 0.0, "Nb": 0.6}, "threshold_shift_V": -0.261, "largest_force_left_eV_per_angstrom": 0.113, "dopants": {"Ac": {"effective_coordination_number": 5.44, "oxygen_bond_angstrom": 2.509, "share_of_its_oxygens_on_Si": 0.33, "share_of_its_oxygens_on_Hf": 0.25}, "Nb": {"effective_coordination_number": 4.91, "oxygen_bond_angstrom": 1.946, "share_of_its_oxygens_on_Si": 0.22, "share_of_its_oxygens_on_Hf": 0.63}}, "Si_O_Si_bridges": 43, "oxygens_on_one_Si": 10, "O_O_bonds": 0}, "structure_from_the_learned_potentials": {"cell_angstrom": [10.5, 10.5, 30.0], "elements": "O Si Si Si O O O Si O O O Si Si O Si O Si Si Si O Si O O Si O O O Si Si O O O O O Si O O Si O O Si O O O O Si O O Si O O O O Si O Si O O O Si Si O O Si O O O O O O O O O O O O O O O Hf O O O Hf O O O Hf O O Hf O Hf O O O O Hf O O O Hf O O Hf O O Hf Hf Hf O O O Hf O Hf O O O O O Hf Hf Hf Hf O O O Hf Hf O O Hf O O O Hf Hf Hf O Hf O O O O Ac O O O O Nb O O O Nb O Nb O O Ac O Nb O O O O Nb O Nb O", "tags": "00111100000110111001000110100110001110100111110011010100111110001101111012212111111212121221211121122221122121122121221212122111122212221121222111111111111111111111111111", "positions_angstrom": [[3.377, 3.662, 5.986], [4.443, 4.417, 6.97], [6.771, 6.086, 9.144], [4.65, 1.161, 14.53], [9.541, 3.553, 12.363], [1.538, 3.305, 11.57], [4.053, 10.207, 8.434], [3.452, 9.07, 7.431], [10.32, 10.194, 5.799], [0.429, 7.787, 7.082], [9.6, 4.135, 7.297], [5.494, 9.913, 12.361], [4.442, 0.696, 9.668], [0.727, 4.237, 5.342], [5.252, 3.693, 12.683], [3.162, 1.462, 10.275], [0.972, 7.311, 11.484], [1.226, 7.245, 8.431], [0.24, 4.218, 8.416], [7.684, 7.787, 17.757], [5.361, 7.169, 6.914], [0.87, 9.965, 8.254], [9.397, 2.346, 5.308], [7.168, 7.595, 11.865], [0.662, 1.501, 9.984], [4.699, 8.564, 6.527], [10.134, 3.956, 9.875], [9.644, 3.925, 5.71], [10.428, 0.563, 8.929], [4.467, 10.277, 13.566], [9.418, 10.231, 9.907], [4.219, 6.012, 6.847], [7.773, 5.666, 7.941], [6.551, 6.678, 5.922], [1.806, 1.766, 11.076], [6.888, 3.531, 12.602], [9.281, 5.435, 17.749], [0.819, 9.331, 6.754], [4.694, 2.393, 13.483], [2.749, 7.837, 8.269], [1.814, 3.294, 6.188], [7.207, 6.636, 10.594], [10.266, 7.508, 19.177], [3.529, 1.304, 15.613], [8.384, 2.101, 14.279], [0.162, 4.196, 11.398], [6.019, 4.172, 6.577], [0.948, 5.666, 8.527], [9.412, 9.653, 11.429], [5.107, 10.325, 10.871], [9.992, 1.498, 7.676], [1.719, 0.688, 12.294], [1.41, 1.772, 5.778], [5.126, 3.484, 9.654], [2.364, 9.515, 6.303], [7.235, 5.285, 6.432], [0.343, 5.791, 11.69], [5.469, 1.912, 9.29], [0.814, 7.721, 9.919], [7.964, 6.216, 14.618], [8.299, 3.469, 13.384], [4.112, 3.984, 8.494], [5.928, 7.349, 8.442], [10.37, 1.303, 6.094], [4.813, 5.08, 13.33], [6.871, 0.075, 12.907], [1.483, 3.366, 7.786], [8.034, 8.853, 11.434], [5.699, 8.252, 12.325], [6.272, 4.602, 9.551], [4.634, 3.563, 11.182], [8.346, 4.826, 5.315], [8.453, 1.433, 21.015], [3.365, 5.335, 22.874], [10.364, 0.084, 22.871], [2.959, 9.532, 20.27], [6.863, 7.862, 22.684], [6.98, 2.07, 19.096], [1.162, 4.049, 20.483], [3.273, 7.506, 20.444], [0.41, 8.169, 16.762], [1.703, 1.602, 21.104], [5.206, 6.518, 17.631], [10.365, 3.861, 24.26], [1.26, 5.405, 18.13], [8.613, 2.567, 24.631], [6.933, 5.414, 19.522], [1.614, 1.197, 23.154], [6.692, 6.286, 15.587], [5.113, 7.819, 24.639], [3.365, 3.859, 24.256], [3.407, 5.358, 19.602], [5.116, 1.196, 23.154], [0.614, 4.58, 15.562], [0.472, 1.88, 18.696], [8.583, 0.529, 16.57], [3.363, 2.608, 22.67], [6.671, 0.165, 20.002], [5.303, 0.925, 21.058], [1.618, 5.007, 24.69], [3.364, 0.081, 22.868], [8.614, 6.453, 23.171], [1.613, 2.567, 24.624], [2.064, 10.319, 17.614], [7.182, 5.51, 17.5], [8.614, 10.264, 24.688], [10.365, 5.337, 22.878], [6.868, 7.29, 20.445], [10.363, 9.116, 24.266], [8.97, 8.828, 16.532], [9.064, 3.987, 20.247], [5.114, 2.566, 24.626], [10.357, 2.612, 22.673], [7.022, 1.69, 17.068], [5.115, 5.006, 24.689], [9.939, 8.549, 20.721], [10.355, 7.863, 22.685], [8.612, 7.82, 24.646], [8.034, 9.132, 20.484], [6.863, 2.61, 22.671], [5.108, 3.707, 20.778], [8.614, 1.2, 23.156], [7.01, 3.397, 20.605], [5.116, 6.448, 23.167], [6.866, 3.859, 24.259], [5.058, 6.754, 21.118], [5.71, 8.657, 19.437], [3.55, 4.205, 16.888], [10.4, 5.553, 19.781], [3.364, 9.115, 24.263], [6.866, 5.335, 22.876], [1.615, 10.262, 24.685], [10.281, 2.369, 20.47], [5.113, 10.262, 24.686], [1.612, 7.82, 24.638], [8.616, 5.008, 24.692], [5.849, 8.603, 17.325], [3.162, 3.347, 20.603], [6.864, 9.114, 24.265], [1.492, 6.78, 21.016], [1.614, 6.449, 23.168], [6.865, 0.082, 22.871], [3.362, 7.86, 22.682], [8.788, 6.634, 21.07], [7.735, 6.878, 13.169], [1.818, 2.496, 16.701], [3.136, 2.026, 19.092], [0.311, 10.209, 20.072], [6.965, 3.663, 16.95], [6.129, 0.043, 17.937], [0.754, 10.421, 13.768], [7.178, 9.154, 15.527], [6.15, 1.093, 15.278], [0.068, 8.619, 12.055], [2.009, 0.412, 19.515], [0.686, 1.326, 14.801], [2.324, 8.701, 16.678], [4.185, 8.67, 16.129], [2.886, 7.757, 18.384], [3.891, 7.052, 13.967], [9.56, 9.593, 14.691], [3.408, 5.76, 17.769], [1.878, 9.235, 14.769], [2.369, 7.356, 12.24], [8.434, 4.692, 14.419], [9.198, 6.938, 15.448], [8.003, 0.253, 14.4], [9.485, 0.291, 12.601], [0.281, 5.988, 16.564], [2.36, 6.649, 16.102]]}, "structure_after_r2SCAN": {"cell_angstrom": [10.5, 10.5, 30.0], "elements": "O Si Si Si O O O Si O O O Si Si O Si O Si Si Si O Si O O Si O O O Si Si O O O O O Si O O Si O O Si O O O O Si O O Si O O O O Si O Si O O O Si Si O O Si O O O O O O O O O O O O O O O Hf O O O Hf O O O Hf O O Hf O Hf O O O O Hf O O O Hf O O Hf O O Hf Hf Hf O O O Hf O Hf O O O O O Hf Hf Hf Hf O O O Hf Hf O O Hf O O O Hf Hf Hf O Hf O O O O Ac O O O O Nb O O O Nb O Nb O O Ac O Nb O O O O Nb O Nb O", "tags": "00111100000110111001000110100110001110100111110011010100111110001101111012212111111212121221211121122221122121122121221212122111122212221121222111111111111111111111111111", "positions_angstrom": [[3.377, 3.662, 5.986], [4.443, 4.417, 6.97], [6.76, 6.072, 9.141], [4.473, 1.196, 14.437], [9.406, 3.601, 12.337], [1.439, 3.328, 11.597], [4.053, 10.207, 8.434], [3.452, 9.07, 7.431], [10.32, 10.194, 5.799], [0.429, 7.787, 7.082], [9.6, 4.135, 7.297], [5.378, 9.908, 12.348], [4.384, 0.719, 9.67], [0.727, 4.237, 5.342], [5.118, 3.722, 12.65], [3.108, 1.498, 10.274], [0.825, 7.338, 11.45], [1.226, 7.245, 8.431], [0.24, 4.218, 8.416], [7.37, 7.914, 17.767], [5.361, 7.169, 6.914], [0.87, 9.965, 8.254], [9.397, 2.346, 5.308], [7.066, 7.663, 11.8], [0.624, 1.522, 9.98], [4.699, 8.564, 6.527], [10.096, 3.96, 9.857], [9.644, 3.925, 5.71], [10.428, 0.563, 8.929], [4.332, 10.274, 13.526], [9.373, 10.248, 9.849], [4.219, 6.012, 6.847], [7.773, 5.666, 7.941], [6.551, 6.678, 5.922], [1.749, 1.801, 11.082], [6.751, 3.54, 12.558], [9.046, 5.602, 17.66], [0.819, 9.331, 6.754], [4.524, 2.372, 13.329], [2.749, 7.837, 8.269], [1.814, 3.294, 6.188], [7.144, 6.609, 10.608], [9.885, 7.801, 18.931], [3.323, 1.39, 15.483], [8.249, 2.189, 14.28], [0.06, 4.218, 11.396], [6.019, 4.172, 6.577], [0.948, 5.666, 8.527], [9.261, 9.679, 11.363], [5.017, 10.333, 10.863], [9.992, 1.498, 7.676], [1.626, 0.716, 12.283], [1.41, 1.772, 5.778], [5.114, 3.492, 9.652], [2.364, 9.515, 6.303], [7.235, 5.285, 6.432], [0.208, 5.818, 11.664], [5.44, 1.916, 9.316], [0.739, 7.745, 9.881], [7.776, 6.334, 14.545], [8.153, 3.539, 13.35], [4.112, 3.984, 8.494], [5.928, 7.349, 8.442], [10.37, 1.303, 6.094], [4.685, 5.078, 13.345], [6.754, 0.058, 12.902], [1.483, 3.366, 7.786], [7.849, 8.937, 11.263], [5.583, 8.254, 12.273], [6.292, 4.573, 9.524], [4.536, 3.663, 11.131], [8.346, 4.826, 5.315], [8.119, 1.69, 20.864], [3.021, 5.608, 22.71], [10.02, 0.356, 22.707], [2.598, 9.775, 20.114], [6.52, 8.135, 22.52], [6.656, 2.29, 18.955], [0.818, 4.31, 20.332], [2.945, 7.76, 20.308], [0.232, 8.318, 16.602], [1.367, 1.854, 20.947], [4.948, 6.724, 17.51], [10.021, 4.134, 24.096], [1.002, 5.616, 18.008], [8.269, 2.84, 24.467], [6.613, 5.598, 19.38], [1.27, 1.47, 22.99], [6.453, 6.431, 15.44], [4.77, 8.092, 24.475], [3.021, 4.132, 24.092], [3.079, 5.609, 19.509], [4.772, 1.469, 22.99], [0.416, 4.773, 15.402], [0.158, 2.124, 18.533], [8.373, 0.613, 16.582], [3.019, 2.881, 22.506], [6.337, 0.396, 19.875], [4.955, 1.176, 20.901], [1.274, 5.28, 24.526], [3.02, 0.354, 22.704], [8.271, 6.726, 23.007], [1.27, 2.84, 24.46], [1.779, 10.534, 17.465], [6.944, 5.685, 17.373], [8.271, 10.536, 24.524], [10.021, 5.61, 22.714], [6.559, 7.527, 20.233], [10.02, 9.389, 24.102], [8.769, 8.946, 16.609], [8.734, 4.23, 20.093], [4.771, 2.838, 24.462], [10.013, 2.885, 22.508], [6.829, 1.868, 16.96], [4.771, 5.279, 24.525], [9.64, 8.787, 20.54], [10.012, 8.136, 22.521], [8.268, 8.093, 24.482], [7.735, 9.376, 20.323], [6.519, 2.883, 22.507], [4.767, 3.928, 20.605], [8.27, 1.473, 22.992], [6.674, 3.634, 20.438], [4.773, 6.721, 23.003], [6.522, 4.132, 24.095], [4.749, 7.022, 20.954], [5.38, 8.928, 19.317], [3.388, 4.376, 16.848], [10.048, 5.79, 19.602], [3.021, 9.388, 24.099], [6.523, 5.608, 22.712], [1.272, 10.535, 24.52], [9.949, 2.619, 20.304], [4.77, 10.535, 24.521], [1.268, 8.093, 24.474], [8.272, 5.281, 24.528], [5.6, 8.826, 17.21], [2.824, 3.599, 20.442], [6.521, 9.387, 24.101], [1.11, 7.096, 20.834], [1.271, 6.722, 23.004], [6.522, 0.355, 22.707], [3.018, 8.133, 22.518], [8.482, 6.883, 20.888], [7.724, 7.052, 13.112], [1.604, 2.684, 16.541], [2.795, 2.265, 18.937], [-0.047, 10.479, 19.898], [6.781, 3.839, 16.805], [5.863, 0.266, 17.801], [0.571, 10.474, 13.704], [6.99, 9.263, 15.546], [5.966, 1.193, 15.195], [-0.134, 8.609, 12.001], [1.662, 0.667, 19.355], [0.463, 1.371, 14.742], [2.108, 8.904, 16.573], [3.96, 8.848, 16.022], [2.637, 7.985, 18.258], [3.752, 7.114, 13.935], [9.355, 9.666, 14.702], [3.17, 5.949, 17.659], [1.702, 9.276, 14.631], [2.217, 7.417, 12.196], [8.241, 4.81, 14.336], [8.948, 7.055, 15.456], [7.845, 0.33, 14.4], [9.335, 0.315, 12.534], [0.092, 6.172, 16.422], [2.164, 6.8, 16.007]]}, "run_times": ["melt and quench of 2 cells with the learned potential PET-MAD, 64 runs (170 atoms): 3,037 to 6,193 s each on 4 vCPUs (AMD EPYC, Intel Xeon).", "r²SCAN relaxation, 128 runs (170 atoms): 350 to 2,711 s each on 16 vCPUs (AMD EPYC, Intel Xeon).", "HSE06 single point, 4 runs (170 atoms): 1,071 to 3,193 s each on 16 vCPUs (AMD EPYC, Intel Xeon)."]}